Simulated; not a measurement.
{"subject": "A step of wet etching: the Ge–Ge bond of Ge(GeH₃)(OH)₂–GeH₃, attacked in water by F⁻, with 3 further water molecules", "context": "The cluster is a free molecule that stands for one site of germanium, with no lattice to hold it. The etchant is met in ammonium fluoride and buffered HF. Clusters and etchants are crossed systematically, so this needn't be a workable etch, and one step's rate isn't a film's etch rate.", "cluster_smiles": "[OH][Ge:1]([OH])([GeH3])[GeH3:2]", "etchant_smiles": "[F-:3]", "numbered_atoms": "1 is the centre, 2 leaves it, and 3 or an atom like it attacks. Protons on N, O, S and halogens are free to move, so the names are of the starting forms.", "total_charge": -1, "method": {"search": "A learned potential (OrbMol-v2), with a correction for the solvent that we fitted to DFT, searched at random for the complexes, intermediates and saddles, with protons passing directly or by way of the other molecules. It kept only paths on which the named etchant breaks the named bond, though a water may bind the centre too, and which leave the cluster's other bonds whole. So an attack by another of the molecules, on another bond or on a capping group may be faster. Most of that search ran on a quicker network that we taught to copy the potential, which then refined the lowest. All structures are closed shells, so no path by way of radicals, or of the solid's own electrons and holes, was searched.", "structures_and_vibrations": "B3LYP-D4 in PySCF, in a C-PCM continuum of water with SMD's radii (but at least 2 Å for metals), then converged the lowest candidates, followed each saddle downhill to both its ends by relaxations in short steps, and gave the vibrations, by differences of its forces. Its basis is def2-SVP on H to F, and def2-TZVP on heavier atoms without the main groups' f functions, with diffuse functions on N, chalcogens and halogens. Every structure, vibration and energy here is from DFT or beyond. ", "energies": "Final energies are single points by PySCF, in the def2-TZVPD basis with density fitting, in SMD's continuum of water at 25 °C, with SMD18's radii for Br and I and at least 2 Å for each metal. Elements past Kr have def2's scalar-relativistic core potentials, and there is no other relativity, no spin–orbit coupling and no counterpoise correction. The second continuum is C-PCM, with 1.2 times the van der Waals radii (1.32 Å for H, and at least 2.4 Å for metals) and no surface tensions. The values in a vacuum are on the same structures. There most ions with two or more negative charges don't bind their last electrons, which only the basis holds in. CCSD(T) is a composite estimate of its basis limit in a vacuum, with ωB97M-V's solvation energy added: Hartree–Fock in quadruple zeta, MP2's correlation extrapolated from triple and quadruple zeta (both by PySCF), and Psi4's DLPNO-CCSD(T) less its local MP2 in triple zeta, with its normal cut-offs, but for a tight one on pairs and looser ones on triples. The bases are jun-cc-pV(n+d)Z for H, B to F and Al to Cl, cc-pwCVnZ for the d block, and aug-cc-pwCVnZ less its highest diffuse shell for the heavier p block, with core potentials from Cu on. The d block's outer cores and the heavier p block's d shells are correlated, and other cores are frozen. On 14 small reactions of ours, the local approximation was 0.014 eV (0.6% of their mean size) from canonical CCSD(T) on average, and at most 0.04 eV (3%), and bound every complex a little too weakly.", "charges_and_bond_orders": "Charges, Wiberg's bond orders (both in intrinsic atomic orbitals) and frontier levels are ωB97M-V's in SMD. Atoms are numbered by their lines in that point's own structure, and angles are in degrees.", "free_energies": "A free energy adds to each method's energy the zero-point and thermal terms of a rigid rotor and harmonic oscillator, with Grimme's free-rotor entropy for soft modes, at 1 mol/L. Each state is the lowest arrangement that was found for it, with no symmetry number or entropy of conformers, so values are for one bond. Changes of conformer and of hydrogen bonds, the moves of protons away from an intermediate's centre or within the reactants' and products' complexes, and a metal's uptake of water are all taken to be fast.", "barriers_and_rates": "The barrier is the largest rise in free energy along the path, from the separate reactants, their complex, or any intermediate that is reached before that rise's top. B3LYP-D4, with estimated thermal terms, judges which minima off the path are so reached. But where such a minimum seemed deep enough to raise the barrier, and its way in lay within about 30 kJ/mol of that top, ωB97M-V at 25 °C settles it for all methods. Every method's barrier is along the path that is lowest by ωB97M-V, which needn't be its own lowest. Rates are Eyring's, with no tunnelling or recrossing. The continuum is that of pure water at 25 °C at every temperature, which is a rough stand-in for a hot or concentrated bath, and its own entropy is counted in the energy. Bringing molecules together costs a gas's entropy here, so a barrier from the separate reactants probably grows too fast with temperature, by roughly 15 kJ/mol in 100 K, and these rates give no reliable activation energy."}, "known_errors": "These calculations missed their check against measurements, in every method. On 31 measured rates of molecules in water, ωB97M-V's barriers are 13 kJ/mol (17%) off on average, which is over a hundredfold in rate. It orders 49 of 53 clearly different pairs of molecules' rates rightly, but its differences are about as far off as the measured ones are large. Against 19 etch rates of Si, Ge and their compounds, each taken as one site's barrier, it's 27 kJ/mol (30%) off, and orders only 16 of 21 clear pairs rightly, so it doesn't predict selectivities. Its 22 activation energies are 30 kJ/mol (51%) too low on average. No molecule tested an oxidation, fluoride's attack on Si, or any bond of Si or Ge but Si–O, and nothing tested HfO₂, ZrO₂, a low-k film or any III–V compound but AlN. For bonds of Ge, ωB97M-V rightly makes SiGe slower than Si in TMAH, but with a barrier 40 kJ/mol (46%) too high. That of Ge in H₂O₂ is 57 (83%) too high, which wrongly makes it slower than Si there, though it really etches far faster. In our own tests, three new searches in place of the one, with an earlier and less thorough way of following them up, moved 102 barriers by 4 kJ/mol (6%) on average, 13 of them by over 10, and by at most 26. Converging and vibrating the structures again in a triple-zeta basis on every atom moved 21 smaller cases' barriers by 1.2 kJ/mol (1.4%) on average, and by at most 4. The forces leave out the grid's response. Adding it, on a finer grid, moved 34 structures' free energies by 0.3 kJ/mol on average (0.4% of a typical barrier), and by at most 3.", "separate_reactants": {"about": "The zero of every level is the cluster alone at 1 mol/L, and the etchant together with its waters at 1 mol/L, each in the continuum.", "cluster": {"centre": "Ge2", "centre's_charge": 0.92, "centre's_neighbours": [{"atoms": "Ge2–Ge5", "group": "GeH₃, which leaves", "length_ang": 2.448, "bond_order": 0.93, "charge": 0.25}, {"atoms": "Ge2–O1", "group": "OH", "length_ang": 1.833, "bond_order": 0.74, "charge": -0.89, "hydrogen_bonds_accepted": 0, "angle_from_the_leaving_atom": 109}, {"atoms": "Ge2–O3", "group": "OH", "length_ang": 1.833, "bond_order": 0.74, "charge": -0.89, "hydrogen_bonds_accepted": 0, "angle_from_the_leaving_atom": 109}, {"atoms": "Ge2–Ge4", "group": "GeH₃", "length_ang": 2.439, "bond_order": 0.95, "charge": 0.28, "angle_from_the_leaving_atom": 123}], "highest_filled_eV": -9.224, "lowest_empty_eV": 0.907}, "etchant_with_its_waters": {"molecules": "F⁻ + 3 H₂O", "highest_filled_eV": -11.043, "imaginary_modes_counted_as_real_per_cm": ["44i"]}}, "mechanism": "direct: no adduct of the new group was found to lie on the path", "lowest_path_found": [{"point": "the reactants' complex", "molecules": "Ge₃H₈O₂ + F⁻ + 3 H₂O", "free_energy_at_25_C_kJ_per_mol": {"ωB97M-V": 28.8, "PBE0-D3(BJ)": 24.9, "r²SCAN-D4": 19.8, "LC-ωPBE-D3(BJ)": 32.2, "ωB97M-V in C-PCM": 25.2}, "energy_without_thermal_terms_by_ωB97M-V_kJ_per_mol": -51.5, "centre": "Ge2", "centre's_charge": 0.91, "centre's_neighbours": [{"atoms": "Ge2–Ge5", "group": "GeH₃, which leaves", "length_ang": 2.438, "bond_order": 0.95, "charge": 0.27}, {"atoms": "Ge2–O1", "group": "OH", "length_ang": 1.819, "bond_order": 0.76, "charge": -0.91, "hydrogen_bonds_accepted": 0, "angle_from_the_leaving_atom": 106}, {"atoms": "Ge2–O3", "group": "OH", "length_ang": 1.828, "bond_order": 0.74, "charge": -0.88, "hydrogen_bonds_accepted": 1, "angle_from_the_leaving_atom": 106}, {"atoms": "Ge2–Ge4", "group": "GeH₃", "length_ang": 2.45, "bond_order": 0.93, "charge": 0.23, "angle_from_the_leaving_atom": 121}]}, {"point": "saddle 1", "what": "Between the two ends of its descents, Ge2–F6 forms and Ge2–Ge5 breaks.", "unstable_mode_per_cm": "44i", "that_mode_mostly_changes": ["Ge2–Ge5"], "free_energy_at_25_C_kJ_per_mol": {"ωB97M-V": 105.0, "PBE0-D3(BJ)": 110.3, "r²SCAN-D4": 101.5, "LC-ωPBE-D3(BJ)": 130.2, "ωB97M-V in C-PCM": 87.7}, "energy_without_thermal_terms_by_ωB97M-V_kJ_per_mol": 37.6, "centre": "Ge2", "centre's_charge": 1.34, "centre's_neighbours": [{"atoms": "Ge2–Ge5", "group": "GeH₃, which leaves", "length_ang": 3.552, "bond_order": 0.1, "charge": -0.41}, {"atoms": "Ge2–O1", "group": "OH", "length_ang": 1.781, "bond_order": 0.82, "charge": -0.89, "hydrogen_bonds_accepted": 0, "angle_from_the_leaving_atom": 87}, {"atoms": "Ge2–O3", "group": "OH", "length_ang": 1.809, "bond_order": 0.74, "charge": -0.84, "hydrogen_bonds_accepted": 1, "angle_from_the_leaving_atom": 71}, {"atoms": "Ge2–Ge4", "group": "GeH₃", "length_ang": 2.434, "bond_order": 0.92, "charge": 0.3, "angle_from_the_leaving_atom": 79}, {"atoms": "Ge2–F6", "group": "F", "length_ang": 1.828, "bond_order": 0.54, "charge": -0.58, "hydrogen_bonds_accepted": 1, "angle_from_the_leaving_atom": 166}], "other_imaginary_modes_counted_as_real_per_cm": ["36i", "20i"]}, {"point": "intermediate 1", "what": "an intermediate with the bond broken and a new group on the centre", "molecules": "Ge₂H₅O₂F + GeH₃⁻ + 3 H₂O", "free_energy_at_25_C_kJ_per_mol": {"ωB97M-V": 95.9, "PBE0-D3(BJ)": 98.5, "r²SCAN-D4": 90.0, "LC-ωPBE-D3(BJ)": 117.6, "ωB97M-V in C-PCM": 84.1}, "energy_without_thermal_terms_by_ωB97M-V_kJ_per_mol": 27.9, "centre": "Ge2", "centre's_charge": 1.39, "centre's_neighbours": [{"atoms": "Ge2–Ge5", "group": "GeH₃, which leaves", "length_ang": 4.206, "bond_order": 0, "charge": -0.39}, {"atoms": "Ge2–O1", "group": "OH", "length_ang": 1.798, "bond_order": 0.76, "charge": -0.85, "hydrogen_bonds_accepted": 1, "angle_from_the_leaving_atom": 49}, {"atoms": "Ge2–O3", "group": "OH", "length_ang": 1.786, "bond_order": 0.79, "charge": -0.9, "hydrogen_bonds_accepted": 0, "angle_from_the_leaving_atom": 128}, {"atoms": "Ge2–Ge4", "group": "GeH₃", "length_ang": 2.439, "bond_order": 0.91, "charge": 0.27, "angle_from_the_leaving_atom": 69}, {"atoms": "Ge2–F6", "group": "F", "length_ang": 1.794, "bond_order": 0.6, "charge": -0.6, "hydrogen_bonds_accepted": 0, "angle_from_the_leaving_atom": 128}]}, {"point": "saddle 2", "what": "Between the two ends of its descents, H10 moves from O1 to Ge5.", "unstable_mode_per_cm": "1409i", "that_mode_mostly_changes": ["O1–H10", "Ge5–H10"], "free_energy_at_25_C_kJ_per_mol": {"ωB97M-V": 117.9, "PBE0-D3(BJ)": 114.9, "r²SCAN-D4": 97.2, "LC-ωPBE-D3(BJ)": 131.3, "ωB97M-V in C-PCM": 99.1}, "energy_without_thermal_terms_by_ωB97M-V_kJ_per_mol": 62.5, "centre": "Ge2", "centre's_charge": 1.36, "centre's_neighbours": [{"atoms": "Ge2–Ge5", "group": "GeH₄, which leaves", "length_ang": 4.093, "bond_order": 0, "charge": -0.09}, {"atoms": "Ge2–O1", "group": "O", "length_ang": 1.764, "bond_order": 0.86, "charge": -0.9, "hydrogen_bonds_accepted": 3, "angle_from_the_leaving_atom": 45}, {"atoms": "Ge2–O3", "group": "OH", "length_ang": 1.793, "bond_order": 0.8, "charge": -0.9, "hydrogen_bonds_accepted": 0, "angle_from_the_leaving_atom": 148}, {"atoms": "Ge2–Ge4", "group": "GeH₃", "length_ang": 2.433, "bond_order": 0.92, "charge": 0.27, "angle_from_the_leaving_atom": 77}, {"atoms": "Ge2–F6", "group": "F", "length_ang": 1.817, "bond_order": 0.55, "charge": -0.62, "hydrogen_bonds_accepted": 0, "angle_from_the_leaving_atom": 103}], "other_changing_bonds": [{"atoms": "O1–H10", "length_ang": 1.283, "bond_order": 0.35}, {"atoms": "Ge5–H10", "length_ang": 1.814, "bond_order": 0.58}]}, {"point": "the products' complex", "molecules": "Ge₂H₄O₂F⁻ + GeH₄ + 3 H₂O", "free_energy_at_25_C_kJ_per_mol": {"ωB97M-V": 40.6, "PBE0-D3(BJ)": 49.4, "r²SCAN-D4": 34.1, "LC-ωPBE-D3(BJ)": 46.2, "ωB97M-V in C-PCM": 35.7}, "energy_without_thermal_terms_by_ωB97M-V_kJ_per_mol": -16.9, "centre": "Ge2", "centre's_charge": 1.35, "centre's_neighbours": [{"atoms": "Ge2–Ge5", "group": "GeH₄, which leaves", "length_ang": 4.259, "bond_order": 0, "charge": 0.38}, {"atoms": "Ge2–O1", "group": "OH", "length_ang": 1.804, "bond_order": 0.76, "charge": -0.91, "hydrogen_bonds_accepted": 0}, {"atoms": "Ge2–O3", "group": "O", "length_ang": 1.728, "bond_order": 1.01, "charge": -1.02, "hydrogen_bonds_accepted": 2}, {"atoms": "Ge2–Ge4", "group": "GeH₃", "length_ang": 2.435, "bond_order": 0.91, "charge": 0.24}, {"atoms": "Ge2–F6", "group": "F", "length_ang": 1.832, "bond_order": 0.53, "charge": -0.63, "hydrogen_bonds_accepted": 0}]}], "barrier": {"at_25_C_kJ_per_mol": {"ωB97M-V": 117.9, "PBE0-D3(BJ)": 114.9, "r²SCAN-D4": 101.5, "LC-ωPBE-D3(BJ)": 131.3, "ωB97M-V in C-PCM": 99.1}, "range_over_the_methods_kJ_per_mol": 32.2, "that_range_as_percent_of_ωB97M-V's_barrier": 27, "by_ωB97M-V_it_runs": "from the separate reactants to saddle 2", "its_parts_by_ωB97M-V_kJ_per_mol": {"energy_in_a_vacuum": -55.9, "the_continuum": 118.4, "zero_point_energy": -3.6, "thermal_enthalpy": -3.5, "minus_T_times_entropy": 62.6}, "the_same_rise_by_the_structures'_B3LYP-D4_kJ_per_mol": 125.0}, "rates": [{"celsius": 25, "barrier_by_ωB97M-V_kJ_per_mol": 117.9, "log10_of_the_rate_per_second_with_1_mol_per_L_of_etchant": {"ωB97M-V": -7.9, "PBE0-D3(BJ)": -7.3, "r²SCAN-D4": -5.0, "LC-ωPBE-D3(BJ)": -10.2, "ωB97M-V in C-PCM": -4.6}, "log10_of_the_dilute_rate_constant_from_the_separate_reactants_by_ωB97M-V_L_per_mol_s": -7.9}, {"celsius": 80, "barrier_by_ωB97M-V_kJ_per_mol": 129.3, "log10_of_the_rate_per_second_with_1_mol_per_L_of_etchant": {"ωB97M-V": -6.3, "PBE0-D3(BJ)": -5.8, "r²SCAN-D4": -3.8, "LC-ωPBE-D3(BJ)": -8.2, "ωB97M-V in C-PCM": -3.5}}], "net_reaction": {"about": "That bond's reaction with the neutral reagent, between separate molecules in the continuum with no explicit water, each at 1 mol/L but for water, which is pure. Against eight measured equilibria, ωB97M-V's net reactions are 28 kJ/mol (109%) too favourable for the four in which HF replaces a borate's OH, and 6 (47%) off on average for the rest. Against the NBS tables (Wagman et al., J. Phys. Chem. Ref. Data 11, Suppl. 2, 1982), ωB97M-V in SMD hydrates a lone HF 14 kJ/mol (43%) too weakly, and a water 4 kJ/mol (16%) too strongly, which by itself makes the side with HF too high.", "smiles": "F + [OH][Ge]([OH])([GeH3])[GeH3] >> [GeH4] + [OH][Ge]([OH])([F])[GeH3]", "free_energy_at_25_C_kJ_per_mol": {"ωB97M-V": -57.6, "PBE0-D3(BJ)": -43.6, "r²SCAN-D4": -58.6, "LC-ωPBE-D3(BJ)": -52.6, "CCSD(T)": -48.6, "ωB97M-V in C-PCM": -55.9}, "energy_without_thermal_terms_by_ωB97M-V_kJ_per_mol": -48.8}, "other_saddles_or_held_points": {"about": "These are the structures' own B3LYP-D4 energies, with no thermal terms, above the reactants' complex. None is on the paths above.", "list": [{"between": ["the reactants' complex", "an adduct"], "is_a_saddle": true, "energy_kJ_per_mol": 86.1, "changing_bonds_ang": ["Ge–O 2.24", "F–H 1.15", "O–H 1.13", "O–H 1.20", "O–H 1.31"]}, {"between": ["an adduct", "a side reaction's product"], "is_a_saddle": true, "energy_kJ_per_mol": 133.5, "changing_bonds_ang": ["Ge–Ge 3.35"]}]}, "starts_in_the_search": 8754, "series": ["Ge–GeH₃, with OH or GeH₃ on the centre, in which what changes is the number of GeH₃ groups on the centre", "Ge(GeH₃)–GeH₃, with H or OH on the centre, in which what changes is the number of OH groups on the centre", "Ge(GeH₃)–GeH₃, with OH or F on the centre, in which what changes is the number of F groups on the centre", "M(OH)₂ with two M′H₃ groups, one of which leaves, in which what changes is the elements M and M′", "Ge(GeH₃)(OH)₂–GeH₃ with each etchant"], "structures_ang": {"the separate cluster": ["O -1.349 -1.132 1.211", "Ge -0.415 0.057 0.174", "O -1.645 1.314 -0.341", "Ge 1.050 1.229 1.732", "Ge 0.430 -1.097 -1.813", "H -1.805 -1.797 0.670", "H -2.152 1.022 -1.116", "H 0.211 1.858 2.860", "H 2.054 0.228 2.332", "H 1.812 2.332 0.977", "H 1.154 -0.086 -2.721", "H 1.410 -2.206 -1.389", "H -0.755 -1.722 -2.577"], "the reactants' complex": ["O -0.285 -1.753 -0.657", "Ge -0.172 -0.867 0.929", "O -1.235 0.611 0.758", "Ge 2.137 -0.134 1.287", "Ge -1.285 -2.300 2.557", "F -0.341 1.792 -2.762", "O -2.573 0.765 -1.762", "O 1.131 -0.304 -2.528", "O 0.179 2.672 -0.394", "H 0.221 -1.268 -1.358", "H 0.017 2.375 -1.338", "H 2.222 0.739 2.554", "H 3.050 -1.364 1.464", "H 2.630 0.687 0.078", "H -1.254 -1.623 3.939", "H -2.749 -2.533 2.137", "H -0.557 -3.655 2.642", "H -1.774 1.151 -2.203", "H -2.257 0.608 -0.848", "H 1.907 -0.014 -2.025", "H 0.577 0.525 -2.644", "H 1.122 2.511 -0.240", "H -0.712 1.380 0.413"], "saddle 1": ["O 0.469 1.582 0.176", "Ge -0.259 0.153 0.948", "O -0.331 -1.254 -0.186", "Ge 0.249 -0.125 3.313", "Ge 2.955 -1.351 0.773", "F -2.042 0.542 0.834", "O -3.393 0.874 -1.553", "O -1.274 -0.540 -2.697", "O 0.507 1.518 -2.550", "H 0.471 1.555 -0.819", "H 0.580 -1.630 -0.156", "H 0.200 -1.631 3.593", "H -0.815 0.635 4.121", "H 1.651 0.451 3.540", "H 3.809 -0.012 0.954", "H 3.966 -2.017 -0.274", "H 3.577 -2.084 2.051", "H -4.247 0.420 -1.498", "H -2.999 0.781 -0.662", "H -2.100 -0.081 -2.419", "H -0.926 -0.903 -1.849", "H 0.110 2.319 -2.925", "H -0.157 0.798 -2.715"], "intermediate 1": ["O 1.880 0.328 -0.693", "Ge 1.466 -1.273 0.012", "O 1.666 -1.110 1.780", "Ge -0.534 -2.407 -0.800", "Ge -0.721 1.221 -2.575", "F 2.960 -2.196 -0.357", "O -0.885 -0.653 2.651", "O -1.229 1.613 1.176", "O 1.428 2.389 1.080", "H 1.186 0.603 -1.368", "H 0.773 -0.967 2.192", "H -0.325 -2.709 -2.288", "H -1.710 -1.453 -0.570", "H -0.680 -3.693 0.026", "H -1.040 2.557 -3.397", "H -1.920 1.443 -1.525", "H -1.584 0.267 -3.525", "H -1.441 -1.363 2.297", "H -1.088 0.139 2.087", "H -1.456 1.483 0.236", "H -0.298 1.945 1.159", "H 1.860 2.186 1.924", "H 1.693 1.653 0.477"], "saddle 2": ["O 0.365 -0.267 0.272", "Ge -0.063 0.516 -1.250", "O -1.084 -0.587 -2.228", "Ge -0.890 2.803 -1.200", "Ge 1.058 1.800 2.471", "F 1.497 0.518 -2.182", "O -0.794 -3.172 -1.243", "O 1.762 -2.537 -0.247", "O -1.519 -1.982 1.195", "H 0.666 0.575 1.192", "H -0.983 -1.530 -1.941", "H -2.112 2.835 -0.271", "H -1.274 3.220 -2.628", "H 0.237 3.687 -0.650", "H -0.088 2.807 2.860", "H 1.497 1.310 3.902", "H 2.220 2.814 2.155", "H 0.164 -3.105 -1.029", "H -1.215 -2.908 -0.394", "H 2.456 -2.314 -0.884", "H 1.333 -1.668 -0.022", "H -0.863 -1.294 0.901", "H -2.371 -1.521 1.220"], "the products' complex": ["O 0.565 -1.094 -1.777", "Ge -0.606 0.275 -1.676", "O -1.593 0.245 -0.258", "Ge 0.492 2.341 -2.352", "Ge 1.728 -0.035 1.873", "F -1.735 -0.143 -3.057", "O -1.384 2.365 1.301", "O -1.675 -1.767 1.365", "O -0.167 -3.308 -0.272", "H 0.287 -1.884 -1.250", "H -1.638 -0.970 0.731", "H 1.248 2.107 -3.671", "H 1.475 2.774 -1.253", "H -0.583 3.423 -2.549", "H 0.441 0.181 2.690", "H 2.947 0.253 2.770", "H 1.740 0.920 0.671", "H -0.643 2.158 1.889", "H -1.452 1.561 0.699", "H -1.152 -1.493 2.134", "H -0.706 -2.817 0.404", "H 0.623 -3.602 0.205", "H 1.789 -1.490 1.384"]}, "run_times": ["search by a learned potential (OrbMol-v2) plus a model of solvation, 3 runs (10 to 23 atoms): 85 to 1,712 s each on 16 vCPUs (AMD EPYC, Intel Xeon).", "convergence of saddles, with the descents to their ends, by B3LYP-D4 in C-PCM water, in PySCF, 4 runs (23 atoms): 525 to 2,065 s each on 8 vCPUs (AMD EPYC).", "relaxation of the lowest candidates by B3LYP-D4 in C-PCM water, in PySCF, 3 runs (23 atoms): 423 to 506 s each on 8 vCPUs (AMD EPYC).", "vibrations by B3LYP-D4 in C-PCM water, in PySCF, 6 runs (13 to 23 atoms): 180 to 844 s each on 16 vCPUs (AMD EPYC, Intel Xeon).", "relaxation of the lowest candidates by B3LYP-D4 in C-PCM water, in PySCF, 5 runs (2 to 13 atoms): 12 to 264 s each on 4 vCPUs (AMD EPYC, Intel Xeon).", "vibrations by B3LYP-D4 in C-PCM water, in PySCF, 4 runs (2 to 10 atoms): 7 to 180 s each on 4 vCPUs (AMD EPYC, Intel Xeon).", "search by a learned potential (OrbMol-v2) plus a model of solvation, 3 runs (2 to 10 atoms): 11 to 206 s each on 4 vCPUs (AMD EPYC).", "def2-TZVPD single points in PySCF, in four functionals in SMD water, and in ωB97M-V also in C-PCM and a vacuum, 10 runs (2 to 23 atoms): 11 to 800 s each on 4 vCPUs (AMD EPYC, Intel Xeon)."]}